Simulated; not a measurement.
{"material": "HfO2 with Eu on 18.8% of the cation sites and compensating vacancies on 4.69% of the O sites, stress-free", "wanted": "its permittivity, stiffness and piezoelectric constants", "series": ["HfO2 with 6 X on cation sites and 3 anion vacancies, in a cell of 32 formula units, stress-free: the element X changes", "HfO2 with 2n Eu on cation sites and n anion vacancies, in a cell of 32 formula units, stress-free: the number n changes"], "method": "Plane-wave PAW DFT in our DFT code, at 0 K, in a neutral periodic cell of 32 formula units, Hf26Eu6O61, with a smooth cutoff centred at 570 eV (510 in HSE06). Structures were searched with the learned potential PET-MAD, and relaxed on the forces of r²SCAN+rVV10. The cations are in one fixed quasi-random arrangement. Vacancies and guest anions are on the lowest sites that a search of each stress-free phase found. The search for the tetragonal phase leans against forms in which Hf and Zr lose their eighth bond, so such a form can lie lower. The cell's edges are relaxed and its angles held, but for the monoclinic one. The 4f shell of Eu is held in the core. Values in r²SCAN, PBEsol, LDA and HSE06 are each relaxed again in that functional, on its own lattice. Gaps are between the last filled and the first empty level on four k-points that include Γ, after a search for lower electronic states. Optical permittivities and Born charges are by perturbation theory, on k-points that our DFT code refines. The ions' harmonic response, the stiffness and the Berry phases are by finite differences on the k-point (¼, ¼, ¼), and in HSE06 on those four points.", "definitions": "Permittivities are relative and at fixed strain, stiffnesses are at fixed field, and piezoelectric constants are the proper ones. All are those of one domain, with no part from moving walls, hopping defects or a change of phase. Axes 1, 2 and 3 are x, y and z, which lie along or near each cell's a, b and c. In the polar phase a is the long axis, and c points along the polarisation as counted from the fluorite structure. The tetragonal phase has a cell like the fluorite's, and its fourfold axis is that of its largest shift, which is usually a. d33f is along c, with the plane across it clamped. A mean is a third of the trace. The effective polar frequency is that at which one vibration with all the Born charges' strength would give the ions' part of the permittivity. The shifts are means along axis 3, for a field or a strain along it, and linearity is tested only there. Coordinations are Hoppe's effective ones.", "known_errors": ["Mean errors of r²SCAN+rVV10 against measurements at room temperature, with marks that were set beforehand: monoclinic and polar fluorites' static permittivity, 17% on 4 values (mark 25%); bulk yttria-stabilised zirconia's static permittivity, 21% on 4 values (mark 20%) and 44% on 1 change with doping, which misses; doped tetragonal and cubic films' static permittivity, 41% on 6 values (mark 25%), which misses; yttria-stabilised zirconia's optical permittivity, 9% on 1 value (mark 10%).", "For HfO2 and its alloys alone, the sizes were off by these amounts: static permittivity −31 to +145% (8 values).", "For ZrO2 and its alloys alone, the sizes were off by these amounts: static permittivity −11 to +27% (6 values); optical permittivity +9% (1 value).", "Laboratories differ by up to about half on these permittivities. Stiffnesses, piezoelectric constants, strained films and uncompensated vacancies weren't checked against measurements.", "Against denser k-meshes, in one or two doped cells, the semilocal permittivities, stiffnesses and e33 moved by 0.2% at most, and the shears' e by under 2%, but the one k-point splits tetragonal HfO2's two equal principal values by up to 6%.", "In 16 polar cells VASP, along our DFT code's patterns of shifts, differed on average by 2.9% in the ions' part of ε33, 3.7% in e33 and 0.6% in C33.", "In 3 doped hafnias, the standard deviation between two or three quasi-random arrangements was 0 to 2% in the monoclinic phase's mean static permittivity, 1 to 5% in the polar one's, 18 to 39% in the tetragonal one's and 7 to 43% in e33.", "In 5 doped zirconias, the standard deviation between two or three quasi-random arrangements was 0 to 1% in the monoclinic phase's mean static permittivity, 1 to 10% in the polar one's, 2 to 7% in the tetragonal one's and 3 to 32% in e33."], "doubts": ["Some of these results are doubtful; see the notes after them."], "phases": {"polar orthorhombic (Pca2₁)": {"mean_static_permittivity": {"r²SCAN+rVV10": 25.1, "r²SCAN": 30.1, "PBEsol": 26.0, "LDA": 24.4, "HSE06": 25.5}, "static_permittivity_11_22_33": {"r²SCAN+rVV10": [21.8, 23.6, 30.0], "r²SCAN": [24.6, 27.8, 37.9], "PBEsol": [23.1, 24.8, 30.0], "LDA": [21.1, 23.3, 28.7], "HSE06": [22.9, 23.5, 30.0]}, "mean_optical_permittivity": {"r²SCAN+rVV10": 4.58, "r²SCAN": 4.55, "PBEsol": 4.96, "LDA": 4.99, "HSE06": 4.28}, "e33_C_per_m2": {"r²SCAN+rVV10": -1.41, "r²SCAN": -1.75, "PBEsol": -1.11, "LDA": -1.31, "HSE06": -0.99}, "e31_C_per_m2": {"r²SCAN+rVV10": 0.27, "r²SCAN": 1.9, "PBEsol": 0.25, "LDA": -0.03, "HSE06": 0.53}, "e32_C_per_m2": {"r²SCAN+rVV10": -0.5, "r²SCAN": 0.39, "PBEsol": -0.44, "LDA": -0.77, "HSE06": -0.25}, "e15_C_per_m2": {"r²SCAN+rVV10": 0.25, "r²SCAN": 0.56, "PBEsol": 0.26, "LDA": 0.21, "HSE06": 0.36}, "e24_C_per_m2": {"r²SCAN+rVV10": 0.62, "r²SCAN": 1.12, "PBEsol": 0.6, "LDA": 0.55, "HSE06": 0.64}, "d33_pm_per_V": {"r²SCAN+rVV10": -5.4, "r²SCAN": -14.4, "PBEsol": -4.1, "LDA": -4.5, "HSE06": -3.8}, "d31_pm_per_V": {"r²SCAN+rVV10": 3.6, "r²SCAN": 21.0, "PBEsol": 3.0, "LDA": 2.1, "HSE06": 4.5}, "d32_pm_per_V": {"r²SCAN+rVV10": -1.6, "r²SCAN": 1.6, "PBEsol": -1.4, "LDA": -2.2, "HSE06": -1.2}, "d15_pm_per_V": {"r²SCAN+rVV10": 5.0, "r²SCAN": 21.1, "PBEsol": 5.2, "LDA": 3.7, "HSE06": 8.1}, "d24_pm_per_V": {"r²SCAN+rVV10": 9.0, "r²SCAN": 30.4, "PBEsol": 9.3, "LDA": 7.7, "HSE06": 10.5}, "d33f_pm_per_V": {"r²SCAN+rVV10": -4.23, "r²SCAN": -6.13, "PBEsol": -3.29, "LDA": -3.76, "HSE06": -2.74}, "C11_C22_C33_GPa": {"r²SCAN+rVV10": [327, 369, 360], "r²SCAN": [274, 355, 356], "PBEsol": [315, 355, 351], "LDA": [351, 378, 365], "HSE06": [304, 366, 369]}, "C23_C13_C12_GPa": {"r²SCAN+rVV10": [126, 113, 132], "r²SCAN": [131, 122, 107], "PBEsol": [124, 111, 129], "LDA": [132, 120, 147], "HSE06": [123, 105, 119]}, "C44_C55_C66_GPa": {"r²SCAN+rVV10": [70, 62, 70], "r²SCAN": [61, 54, 69], "PBEsol": [66, 60, 70], "LDA": [71, 65, 69], "HSE06": [67, 60, 68]}, "Hill_bulk_and_shear_moduli_GPa": {"r²SCAN+rVV10": [199, 82], "r²SCAN": [183, 72], "PBEsol": [193, 80], "LDA": [209, 84], "HSE06": [191, 81]}, "gap_eV": {"r²SCAN+rVV10": 4.5, "r²SCAN": 4.54, "PBEsol": 3.95, "LDA": 3.94, "HSE06": 5.59}, "lattice_constants_A": {"r²SCAN+rVV10": [5.233, 5.128, 5.154], "r²SCAN": [5.251, 5.141, 5.169], "PBEsol": [5.227, 5.125, 5.15], "LDA": [5.176, 5.083, 5.105], "HSE06": [5.249, 5.144, 5.17]}, "what_explains_them_in_r²SCAN+rVV10": {"volume_per_cation_site_A3": 34.58, "density_g_per_cm3": 9.798, "by_element": {"Eu": {"coordination": 6.7, "bond_A": 2.322, "bader_charge_e": 2.21, "mean_born_charge_e": 4.04, "shift_against_O_pm_per_MV_per_cm": 1.34, "shift_against_O_pm_per_percent_of_strain": -1.44}, "Hf": {"coordination": 6.4, "bond_A": 2.123, "bader_charge_e": 2.72, "mean_born_charge_e": 5.12, "shift_against_O_pm_per_MV_per_cm": 1.24, "shift_against_O_pm_per_percent_of_strain": -0.9}, "O": {"coordination": 3.3, "bond_A": 2.146, "bader_charge_e": -1.37, "mean_born_charge_e": -2.58}}, "largest_shear_stress_that_the_held_shape_leaves_GPa": 0.7, "anions'_mean_polar_shift_A": 0.185, "vacancies'_and_guest_anions'_sites": [{"what": "anion vacancy", "bonded_sites": ["Eu", "Hf", "Hf"], "nearest_dopant_A": 2.1, "nearest_vacancy_A": 2.8}, {"what": "anion vacancy", "bonded_sites": ["Eu", "Hf", "Hf"], "nearest_dopant_A": 2.2, "nearest_vacancy_A": 2.8}, {"what": "anion vacancy", "bonded_sites": ["Hf", "Hf", "Hf"], "nearest_dopant_A": 3.6, "nearest_vacancy_A": 3.0}], "effective_polar_frequency_per_cm": 262, "ions'_part_of_the_permittivity_33": {"linear": 25.4, "between fields of ±1 MV/cm": 27.9}, "with_the_ions_clamped": {"e33_C_per_m2": 0.39, "C33_GPa": 428}, "ions'_part_of_e33_C_per_m2": {"linear": -1.8, "between strains of ±0.5%": -1.85}}}, "tetragonal (P4₂/nmc)": {"mean_static_permittivity": {"r²SCAN+rVV10": 25.3, "PBEsol": 27.1, "LDA": 24.8, "HSE06": 25.4}, "static_permittivity's_principal_values": {"r²SCAN+rVV10": [22.9, 25.7, 27.5], "PBEsol": [25.0, 25.9, 30.3], "LDA": [23.6, 24.3, 26.4], "HSE06": [22.6, 25.0, 28.6]}, "mean_optical_permittivity": {"r²SCAN+rVV10": 4.62, "PBEsol": 5.01, "LDA": 5.03, "HSE06": 4.31}, "Hill_bulk_and_shear_moduli_GPa": {"r²SCAN+rVV10": [209, 88]}, "gap_eV": {"r²SCAN+rVV10": 4.55, "PBEsol": 4.04, "LDA": 4.0, "HSE06": 5.75}, "lattice_constants_A": {"r²SCAN+rVV10": [5.134, 5.14, 5.155], "PBEsol": [5.128, 5.134, 5.15], "LDA": [5.083, 5.088, 5.104], "HSE06": [5.153, 5.157, 5.168]}, "share_of_Hf_and_Zr_with_eight_bonds_of_those_that_vacancies_allow": {"r²SCAN+rVV10": 0.18, "PBEsol": 0.31, "LDA": 0.31, "HSE06": 0.18}, "no_value": {"r²SCAN": "It distorted past our own limits for counting it as that phase. It ended 0.42 Å rms from the pure cubic phase, with 7 atoms over 0.7 Å from its sites, and 31% of the way to the antipolar phase."}, "note": "In r²SCAN+rVV10 it's nearer to the cubic phase than to the tetragonal one.", "what_explains_them_in_r²SCAN+rVV10": {"volume_per_cation_site_A3": 34.01, "density_g_per_cm3": 9.961, "by_element": {"Eu": {"coordination": 7.4, "bond_A": 2.369, "bader_charge_e": 2.23, "mean_born_charge_e": 4.06, "shift_against_O_pm_per_MV_per_cm": 0.78}, "Hf": {"coordination": 6.7, "bond_A": 2.133, "bader_charge_e": 2.72, "mean_born_charge_e": 5.19, "shift_against_O_pm_per_MV_per_cm": 0.89}, "O": {"coordination": 3.4, "bond_A": 2.158, "bader_charge_e": -1.38, "mean_born_charge_e": -2.61}}, "largest_shear_stress_that_the_held_shape_leaves_GPa": 0.7, "anions'_mean_tetragonal_shift_along_a_b_c_A": [0.01, 0.03, 0.06], "vacancies'_and_guest_anions'_sites": [{"what": "anion vacancy", "bonded_sites": ["Eu", "Hf", "Hf", "Hf"], "nearest_dopant_A": 2.2, "nearest_vacancy_A": 3.6}, {"what": "anion vacancy", "bonded_sites": ["Hf", "Hf", "Hf", "Hf"], "nearest_dopant_A": 4.3, "nearest_vacancy_A": 5.8}, {"what": "anion vacancy", "bonded_sites": ["Eu", "Hf", "Hf", "Hf"], "nearest_dopant_A": 2.2, "nearest_vacancy_A": 3.6}], "effective_polar_frequency_per_cm": 264, "ions'_part_of_the_permittivity_33": {"linear": 21.1, "between fields of ±1 MV/cm": 21.2}}}, "monoclinic (P2₁/c)": {"mean_static_permittivity": {"r²SCAN+rVV10": 17.2, "r²SCAN": 17.6, "PBEsol": 18.0, "LDA": 17.1, "HSE06": 17.0}, "static_permittivity's_principal_values": {"r²SCAN+rVV10": [15.1, 17.7, 18.6], "r²SCAN": [15.5, 18.2, 19.1], "PBEsol": [15.9, 18.6, 19.6], "LDA": [15.2, 17.7, 18.6], "HSE06": [15.1, 17.4, 18.3]}, "mean_optical_permittivity": {"r²SCAN+rVV10": 4.44, "r²SCAN": 4.41, "PBEsol": 4.79, "LDA": 4.82, "HSE06": 4.14}, "Hill_bulk_and_shear_moduli_GPa": {"r²SCAN+rVV10": [186, 86]}, "gap_eV": {"r²SCAN+rVV10": 4.32, "r²SCAN": 4.35, "PBEsol": 3.83, "LDA": 3.81, "HSE06": 5.42}, "lattice_constants_A": {"r²SCAN+rVV10": [5.328, 5.191, 5.212], "r²SCAN": [5.351, 5.208, 5.223], "PBEsol": [5.327, 5.19, 5.212], "LDA": [5.273, 5.145, 5.169], "HSE06": [5.355, 5.218, 5.223]}, "what_explains_them_in_r²SCAN+rVV10": {"angles_deg": [90.0, 90.0, 98.4], "volume_per_cation_site_A3": 35.65, "density_g_per_cm3": 9.503, "by_element": {"Eu": {"coordination": 6.6, "bond_A": 2.321, "bader_charge_e": 2.2, "mean_born_charge_e": 3.96, "shift_against_O_pm_per_MV_per_cm": 0.59}, "Hf": {"coordination": 6.4, "bond_A": 2.118, "bader_charge_e": 2.71, "mean_born_charge_e": 5.05, "shift_against_O_pm_per_MV_per_cm": 0.53}, "O": {"coordination": 3.3, "bond_A": 2.141, "bader_charge_e": -1.37, "mean_born_charge_e": -2.54}}, "largest_shear_stress_that_the_held_shape_leaves_GPa": 0.9, "vacancies'_and_guest_anions'_sites": [{"what": "anion vacancy", "bonded_sites": ["Eu", "Eu", "Hf"], "nearest_dopant_A": 2.0, "nearest_vacancy_A": 5.5}, {"what": "anion vacancy", "bonded_sites": ["Hf", "Hf", "Hf"], "nearest_dopant_A": 3.8, "nearest_vacancy_A": 5.2}, {"what": "anion vacancy", "bonded_sites": ["Hf", "Hf", "Hf"], "nearest_dopant_A": 3.6, "nearest_vacancy_A": 5.2}], "effective_polar_frequency_per_cm": 328, "ions'_part_of_the_permittivity_33": {"linear": 13.2, "between fields of ±1 MV/cm": 13.2}}}}, "changes": {"from": "HfO2, stress-free", "the polar phase's mean static permittivity": {"r²SCAN+rVV10": 4.2, "r²SCAN": 8.5, "PBEsol": 3.7, "LDA": 3.3, "HSE06": 4.7, "methods_agree_on_the_sign": "yes"}, "the polar phase's e33, in C/m²": {"r²SCAN+rVV10": -0.01, "r²SCAN": -0.48, "PBEsol": 0.23, "LDA": 0.16, "HSE06": 0.31, "methods_agree_on_the_sign": "no"}, "the polar phase's d33 with its plane clamped, in pm/V": {"r²SCAN+rVV10": -0.81, "r²SCAN": -3.03, "PBEsol": 0.13, "LDA": -0.12, "HSE06": 0.37, "methods_agree_on_the_sign": "no"}, "the tetragonal phase's mean static permittivity": {"r²SCAN+rVV10": -54.3, "PBEsol": -58.3, "LDA": -31.4, "HSE06": -55.9, "methods_agree_on_the_sign": "yes"}, "the monoclinic phase's mean static permittivity": {"r²SCAN+rVV10": -0.1, "r²SCAN": 0.0, "PBEsol": -0.2, "LDA": -0.4, "HSE06": 0.0, "methods_agree_on_the_sign": "too close to tell"}}, "r²SCAN+rVV10_structure_of_the_polar_phase": {"cell_A": [[10.466, 0.0, 0.0], [0.0, 10.257, 0.0], [0.0, 0.0, 10.307]], "fractional_positions": {"Eu": "0.0002 0.9947 0.9957; 0.7593 0.4937 0.7396; 0.5273 0.7565 0.7554; 0.4863 0.4931 0.5046; 0.5098 0.2554 0.2497; 0.2498 0.4899 0.7593", "Hf": "0.9834 0.9902 0.4976; 0.0052 0.7659 0.7536; 0.9919 0.7536 0.2604; 0.9946 0.4753 0.0075; 0.9888 0.4692 0.5037; 0.0175 0.2481 0.7467; 0.0183 0.2550 0.2535; 0.7634 0.9985 0.7437; 0.7682 0.0035 0.2415; 0.7306 0.7820 0.0058; 0.7359 0.7652 0.4826; 0.7679 0.4868 0.2592; 0.7321 0.2665 0.9973; 0.7297 0.2501 0.5013; 0.4833 0.9993 0.9985; 0.4854 0.9898 0.4994; 0.5123 0.7591 0.2438; 0.4799 0.4941 0.0049; 0.5124 0.2586 0.7534; 0.2705 0.9894 0.7459; 0.2641 0.9886 0.2488; 0.2510 0.7575 0.9929; 0.2410 0.7647 0.4862; 0.2634 0.4945 0.2601; 0.2381 0.2596 0.0045; 0.2392 0.2512 0.5018", "O": "0.8696 0.8515 0.8668; 0.8822 0.8478 0.6148; 0.8648 0.8684 0.3663; 0.8761 0.8577 0.1265; 0.8948 0.6189 0.4063; 0.9079 0.6081 0.1366; 0.8755 0.3700 0.8834; 0.8824 0.3429 0.6168; 0.8747 0.3589 0.3763; 0.8786 0.3554 0.1306; 0.9292 0.0881 0.8054; 0.8194 0.0852 0.5665; 0.9353 0.0944 0.3248; 0.8143 0.1035 0.0761; 0.6310 0.9083 0.8843; 0.6392 0.8972 0.6170; 0.6112 0.8814 0.3767; 0.6255 0.9090 0.1299; 0.7074 0.6566 0.8618; 0.6393 0.6349 0.5933; 0.6761 0.6584 0.3113; 0.5722 0.6670 0.0727; 0.6053 0.3960 0.8782; 0.6300 0.3704 0.6270; 0.6353 0.3946 0.3764; 0.6418 0.4124 0.1204; 0.6894 0.1672 0.8152; 0.5658 0.1504 0.5719; 0.6842 0.1478 0.3332; 0.5666 0.1688 0.0499; 0.3702 0.8684 0.8777; 0.3833 0.8555 0.6146; 0.3614 0.8493 0.3644; 0.3841 0.8612 0.1198; 0.4009 0.6108 0.8610; 0.2967 0.6056 0.5773; 0.4185 0.6031 0.3207; 0.3046 0.6017 0.0928; 0.3711 0.3486 0.8834; 0.3751 0.3426 0.6318; 0.3565 0.3592 0.3787; 0.3714 0.3710 0.1240; 0.4333 0.0869 0.8158; 0.3155 0.0829 0.5705; 0.4247 0.0728 0.3262; 0.3179 0.0923 0.0773; 0.1358 0.8763 0.8596; 0.1254 0.8607 0.6183; 0.1134 0.8952 0.3705; 0.1325 0.8449 0.1273; 0.0918 0.6341 0.9083; 0.9729 0.5914 0.6683; 0.1478 0.6447 0.3411; 0.1117 0.3684 0.8827; 0.1273 0.3733 0.6195; 0.1158 0.3877 0.3757; 0.1293 0.4071 0.1286; 0.1793 0.1427 0.8332; 0.0748 0.1405 0.5800; 0.1840 0.1551 0.3251; 0.0778 0.1708 0.0868"}}, "notes_on_the_results": {"doubts": ["In every method the polar cell lies 34% of the way from the pure phase to the antipolar phase, so its piezoelectric constants can be far from an undistorted one's.", "Of two searches for the stress-free polar phase, before any neutral vacancy was added, the less distorted cell was kept, which lay 34% of the way to another phase or variant. The other, at 36%, was 34 meV per formula unit lower in r²SCAN+rVV10.", "The methods disagree widely on the polar phase's e33, in C/m²: from -1.75 to -0.99.", "In every method the tetragonal cell has distorted with the cell's own period, and only 18 to 31% of the Hf and Zr that could have eight bonds keep them. That can halve its permittivity.", "The tetragonal phase's atoms moved further after its cell was relaxed, which leaves a stress of 0.4 GPa in r²SCAN+rVV10."]}, "run_times": ["one phase's search with PET-MAD, and its r²SCAN+rVV10 relaxations in our DFT code, 6 runs (93 atoms): 875 to 11,604 s each on 8 vCPUs (AMD EPYC, Intel Xeon).", "r²SCAN+rVV10 relaxations and responses to fields and strains, for 3 phases, in our DFT code (93 atoms): 6,496 s on 16 vCPUs (Intel Xeon).", "the phases relaxed again in r²SCAN, in our DFT code, with steps from PET-MAD (93 atoms): 708 s on 8 vCPUs (Intel Xeon).", "r²SCAN relaxations and responses to fields and strains, for 2 phases, in our DFT code (93 atoms): 4,981 s on 16 vCPUs (Intel Xeon).", "the phases relaxed again in PBEsol, in our DFT code, with steps from PET-MAD (93 atoms): 455 s on 8 vCPUs (Intel Xeon).", "PBEsol relaxations and responses to fields and strains, for 3 phases, in our DFT code (93 atoms): 2,830 s on 16 vCPUs (Intel Xeon).", "the phases relaxed again in LDA, in our DFT code, with steps from PET-MAD (93 atoms): 329 s on 8 vCPUs (Intel Xeon).", "LDA relaxations and responses to fields and strains, for 3 phases, in our DFT code (93 atoms): 4,625 s on 16 vCPUs (Intel Xeon).", "HSE06 relaxations and responses to fields and strains, for 3 phases, in our DFT code (93 atoms): 532 s on one H100."]}